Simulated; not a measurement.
{"formula": "La2Hf2O7", "space_group": "Fd-3m", "property": "relaxed structure and ground state", "method": {"name": "RPBE", "program": "dft", "in_general": "The crystal is relaxed with density functional theory in a plane-wave PAW code, using RPBE, a GGA functional, with spin. DFT starts from a learned potential's guess (PET-MAD or PET-OMat) where that lies near the starting structure, and from the starting structure too where the guess goes far. A few collinear magnetic orders are tried wherever a moment survives, and the relaxation keeps the starting symmetry unless such an order lowers it. All this is at 0 K, for perfectly ordered crystals, without zero-point energy, spin–orbit coupling, a Hubbard U or long-range dispersion forces."}, "values": {"volume_Å3_per_atom": 14.78, "density_g_per_cm3": 7.63, "formation_energy_eV_per_atom": -3.36, "band_gap_eV": 4.18, "least_direct_gap_eV": 4.23, "magnetic_order": "none"}, "structure": {"origin_choice": 2, "cell": {"a": 10.916}, "sites": [["La", "16c", 0, 0, 0], ["Hf", "16d", 0.5, 0.5, 0.5], ["O", "8a", 0.125, 0.125, 0.125], ["O", "48f", 0.4202, 0.125, 0.125]], "relaxed_in": "RPBE", "starting_structure": "a calculated one from the Materials Project", "before_relaxation": {"space_group": "Fd-3m", "origin_choice": 2, "cell": {"a": 10.739}, "sites": [["La", "16c", 0, 0, 0], ["Hf", "16d", 0.5, 0.5, 0.5], ["O", "8a", 0.125, 0.125, 0.125], ["O", "48f", 0.4205, 0.125, 0.125]]}}, "notes_on_the_results": {"notes": ["Relaxed La₂Hf₂O₇: space group Fd-3m, 22 atoms in the primitive cell, 14.78 Å³ per atom, 7.63 g/cm³", "Neighbours: La has 8 O (2 at 2.36 and 6 at 2.68 Å, the nearest two 180° apart). Hf has 6 O at 2.12 Å [HfO₆ octahedron, angles 83 to 97°]. O1 has 4 La at 2.36 Å. O2 has 2 Hf at 2.12 Å (131° apart) and 2 La at 2.68 Å. The shortest La–La distance is 3.86 Å, La–Hf 3.86 Å and Hf–Hf 3.86 Å.", "Formation energy: −3.360 eV per atom, from double hcp La (space group P6_3/mmc), hcp Hf (space group P6_3/mmc) and O₂ molecules.", "Magnetism: no moments survive from a start with parallel spins.", "Band gap (RPBE): 4.18 eV, indirect, from Γ to a point near k = (0.89, 0, 0). The least direct gap is 4.23 eV, at X. Here k is in the reciprocal axes of the conventional cell."]}, "run_times": {"this_calculation": ["The learned potential PET-MAD, first guess at the structure, which DFT may not use (22 atoms): 8 s on 4 vCPUs (AMD EPYC).", "RPBE single point, 2 runs (22 atoms): 12 s (3×3×3 k-mesh, spin-polarised) and 14 s (5×5×5 k-mesh) on 4 vCPUs (Intel Xeon).", "RPBE relaxation (22 atoms, 3×3×3 k-mesh, 6 steps): 16 s on 4 vCPUs (Intel Xeon).", "RPBE single point with band energies, 3 runs (22 atoms, 3×3×3 k-mesh): from 9 s (bands at 6 k-points) to 19 s (bands at 21 k-points) on 4 vCPUs (Intel Xeon), summing to 40 s.", "Together these used 6.0 vCPU-minutes."]}}